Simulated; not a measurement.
{"formula": "Nb2Ru5GaB2", "space_group": "P4/mbm", "property": "plasma frequency and Fermi velocity", "method": {"name": "r²SCAN", "program": "The DFT code and BoltzTraP2 26.3.1", "known_error": "In our tests on 28 metals, its plasma frequencies missed the measured ones by 13% in the median and were mostly too high, most of all in the magnets Fe and FeSn, at 1.7 and 2.6 times the measured."}, "notes": ["BoltzTraP2 interpolated the bands from 560 irreducible k-points. The sums over the Fermi surface are at 300 K, without spin–orbit coupling. The plasma frequency is Drude's, unscreened. All electrons are taken to have one mean free path λ, which isn't calculated. Correlations that make electrons heavier are left out."], "structure": {"cell": {"a": 9.249, "c": 2.984}, "sites": [["Nb", "4g", 0.1762, 0.6762, 0], ["Ru", "2c", 0, 0.5, 0.5], ["Ru", "8j", 0.0695, 0.2153, 0.5], ["Ga", "2a", 0, 0, 0], ["B", "4g", 0.375, 0.875, 0]], "relaxed_in": "r²SCAN", "starting_structure": "a calculated one from the Alexandria database"}, "values": {"plasma_frequency_eV": 3.6, "rms_fermi_velocity_1e5_m_per_s": 3.89, "resistivity_times_mean_free_path_1e-16_ohm_m2": 15.9, "lowest_plasma_frequency_eV": 2.01, "highest_plasma_frequency_eV": 5.55, "resistivity_times_mean_free_path_along_best_axis_1e-16_ohm_m2": 7.25, "resistivity_times_mean_free_path_along_worst_axis_1e-16_ohm_m2": 39.6}, "ground_state": {"method": "r²SCAN", "program": "dft", "energy_above_hull_meV_per_atom": 0, "magnetic_order": "none"}, "notes_on_the_results": {"notes": ["The plasma frequency is 2.01 eV in the ab plane and 5.55 along c, with a root mean square of 3.60. On their own k-mesh, these sums have 0.42 states per eV and atom at the Fermi level.", "The resistivity times λ is 39.6 × 10⁻¹⁶ Ω m² in the ab plane and 7.25 along c, with a harmonic mean of 15.9."]}, "run_times": {"this_property": ["r²SCAN single point with band energies, 7 runs (20 atoms, 162 k-points): from 10 s (bands at 96 k-points) to 47 s (bands at 320 k-points) on 16 vCPUs, summing to 3.0 min.", "BoltzTraP2, band interpolation and Boltzmann transport, 4 runs (20 atoms, 12 bands): from 3 s (45 irreducible k-points) to 7 s (560 irreducible k-points) on 4 vCPUs (AMD EPYC), summing to 17 s.", "Together these used 49 vCPU-minutes."]}}